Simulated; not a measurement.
{"film": "amorphous InGaZnO₄", "defect": "an oxygen vacancy", "series": "Oxygen vacancies in amorphous InGaZnO₄, from site to site", "method": "Plane-wave PAW DFT in our DFT code, at the one k-point (¼, ¼, ¼) and at the film's own fixed lattice. r²SCAN found the structures, with the middle of a smooth cutoff at 330 eV in the searches and then at 540 eV. HSE06, DD-PBE0 and HISS are single points at those structures, at 510 eV. DD-PBE0 has 1/ε∞ = 0.276 of exact exchange, by the film's calculated ε∞, and HISS is a double range-separated hybrid. An even number of electrons was relaxed without spin, and then tested for a lower magnetic state in r²SCAN, but in the hybrids only at saddles with a narrow gap. \"HSE06, relaxed\" is no single point, but has each structure converged again in HSE06. At each charge DFT relaxed starting structures about the site, and for a full shell that stayed there a learned potential proposed more. The lowest form at the site was taken, which needn't be the lowest in the cell. Where hops were searched, it then settled, step by step, into any lower minimum that it reaches with its electrons kept, either over less than 0.2 eV or, if that minimum is no hop away, by a way no higher than its lowest hop. Values are for the settled form unless they say otherwise. A vacancy lies at that O site of the perfect film which is left over when all O are matched to those by the least movement, so it can move while trapped electrons stay on some of the same metals. An ionised one often settles at another site, and its main level then includes that move. Annealing, which wasn't done, would let an ionised one find lower sites and the glass close up further about it, and so raise its levels. A formation energy has the Fermi level at the conduction edge, counts O from ½O₂ and H from ½H₂ at rest, and has Kumagai and Oba's correction for a charge's images. A level (q/q′) is the Fermi level at which those charges tie. Levels are counted from the same method's conduction edge in the perfect cell, with its atoms at rest, so a negative one is in the gap and a positive one in the band. That edge is at Γ, from a 2×2×2 mesh. Electrons that spread over more than a quarter of the atoms are the band's, and give no value. Atoms' shares and charges, lengths and harmonic wavenumbers are r²SCAN's. A free energy adds the ideal gas and three modes for each atom that comes or goes, and no other change in the film's vibrations or edges. To see whether the glass itself had relaxed, each full shell's form was undone, with any missing O put back in the best of up to 25 holes. A form one hop away wasn't, and may include such a gain. It's the end of one of the lowest few hops, and others may end lower. In, Ga and Zn count as bonded to O within 2.65, 2.35 and 2.5 Å, and to H within 2.45, 2.2 and 2.25. A bond to O is broken or made if it passes that by 0.15 Å on both sides. Coordinates are in Å from the O, the vacant site, the H or the middle of two H.", "film's_making": "The film is modelled by 8 cubic, periodic and stoichiometric cells of 168 atoms, with no surface and no hydrogen of their own. A learned potential cooled each from a melt, at 10 K/ps from 1,900 to 700 K, at no pressure. r²SCAN relaxed the cells to zero pressure, though a cube keeps a shear stress of about 1 GPa, and aged them: it put a vacancy (neutral, and +2) or a proton at each O, or a hydride beside each metal atom, relaxed, undid that and relaxed again, and kept any form that was over 0.04 eV lower with no O–O or metal–metal bond. A wider search can still find lower ones. A sputtered or ALD film isn't made so, and its structure may differ.", "known_errors": "At 34 sites r²SCAN's search was repeated with twice the effort and another seed. Of their 60 forms, 49 kept their energy within 0.05 eV. Seven came out lower, by up to 0.4 eV (about 30% of r²SCAN's gap), and four higher, by up to 0.75. Forms in five compositions were relaxed again in cells eight times as large, in r²SCAN at the lower cutoff and with no new search. Some bare vacancies then gave their electrons to the band, and fell by 0.4 to 1.5 eV (30% of r²SCAN's gap or more), so the small cell can hold forms that a film wouldn't. They were all three neutral ones whose filled level lay within 0.3 eV of the conduction edge, three of 13 from there to 0.7, and seven of nine at +1 within 0.6, but none of 13 deeper forms. With electrons kept at the defect, 39 levels moved by 0.05 eV (root mean square; 4% of that gap), and 81 formation energies by 0.06, but 20 others, in which more than five atoms move over 0.5 Å, by 0.18 (15%). At the same structures, 16 r²SCAN levels differed in VASP by 0.04 eV, and 40 formation energies by 0.07 (root mean squares; 3 and 5% of the gap). From each method's conduction edge, 29 levels lay on average 0.57 eV higher in r²SCAN than in the RPA with G₀W₀'s edge, and 0.40 higher in HSE06 (19 and 14% of G₀W₀'s gap). DD-PBE0's and HISS's differed from the RPA's by 2 and 5% of it (root mean squares), though their gaps are 17% wider. Where the ionised vacancy barely stays at its site, how far it settles depends on the search. ", "lab_check": "We found no measured thermodynamic level or formation energy of this defect in an amorphous film, so those and their trends with composition are unchecked. In crystalline ZnO, each method makes the vacancy deep, with no stable +1 charge, as is observed. Its filled level's depth there was 32% (1.0 eV) less than its absorption peak's energy in HSE06, which misses our bar of 0.8 eV, and 9 to 11% less in DD-PBE0 and HISS. With no bar set, 53 neutral vacancies' filled levels in amorphous InGaZnO₄ were compared with the mean optical depths of states in two sorts of transistor, which were put down to vacancies only by comparison with DFT. On average HSE06's were 17 and 31% too shallow, DD-PBE0's 36 and 13% too deep, and HISS's within 15%. HSE06's gap of amorphous InGaZnO₄ is 21% under measured ones, and DD-PBE0's and HISS's are 8 to 9% over.", "cell": {"atoms": "In24 Ga24 Zn24 O96", "side_Å": 12.75, "film's_density_g/cm³": 5.84}, "site": "cell 6, site 92 (In2GaZn), an O that was chosen at random, apart from its cell's others", "that_O_in_the_perfect_film": {"its_metals_(and_how_many_O_each_has)": "Ga at 1.93 Å (4 O), Zn at 2.03 Å (4 O), In at 2.19 Å (5 O), In at 2.27 Å (5 O)", "Bader_charge_e": -1.3, "electron's_potential_energy_over_the_mean_at_O_eV": -0.72, "atoms_within_3.5_Å_xyz": "O 0.00 0.00 0.00; Ga 1.44 1.24 0.30; Zn 0.37 -1.15 -1.62; In -0.72 -1.74 1.12; In -1.51 1.67 -0.29; O 0.42 2.62 -0.40; O -1.23 -2.23 -1.18; O 0.91 -1.57 2.42; O 1.44 1.71 2.06; O 2.07 -1.93 -1.22; O -2.50 1.09 1.47; Zn 0.72 0.34 3.18; O 3.17 0.89 -0.19; O -2.03 1.50 -2.27; O -0.40 -0.85 -3.37"}, "cell's_gap_eV": {"r²SCAN": 1.39, "HSE06": 2.47, "DD-PBE0": 3.43, "HISS": 3.43, "HSE06, relaxed": 2.52}, "calculated_static_permittivity_in_the_correction": 13.1, "charges": [{"charge": "+2", "starting_structures": "27, of which 17 went to another place or bonding", "has_settled_at_another_O_site": {"its_metals_(and_how_many_O_each_has)": "Ga at 2.04 Å (5 O), Ga at 2.08 Å (5 O), In at 2.09 Å (6 O), In at 2.20 Å (6 O)", "Bader_charge_e": -1.31, "electron's_potential_energy_over_the_mean_at_O_eV": 0.31}, "from_the_chosen_site_Å": 6.33, "film's_change": {"furthest_move": "O by 3.04 Å", "move_over_0.5_Å": "3 O", "bonds_broken": "3 In–O, 2 Ga–O and 2 Zn–O", "bonds_made": "2 In–O, 1 Ga–O and 2 Zn–O"}, "atoms_within_3.5_Å_xyz": "O 1.36 -0.13 -1.33; In 1.70 1.32 0.13; Ga -0.08 -0.86 -2.12; Ga -1.46 1.73 -0.68; O -1.44 0.40 -2.02; O -2.02 -1.20 1.01; In -0.43 -2.40 1.08; O -1.90 1.51 1.12; O 0.18 2.64 -0.71; O -0.42 -2.43 -1.29; O 1.58 -2.73 0.41; O -0.46 0.22 3.18; Ga -2.21 0.00 2.43; O 3.32 -0.10 0.45; O 1.76 2.26 1.96; In 2.93 -1.61 -1.04", "formation_energy_eV": {"r²SCAN": 2.58, "HSE06": 2.73, "DD-PBE0": 3.56, "HISS": 3.68, "HSE06, relaxed": 2.76}, "of_which_the_images'_correction_in_r²SCAN_eV": 0.43, "formation_energy_at_the_chosen_site,_before_it_settles_eV": {"r²SCAN": 3.53, "HSE06": 3.76, "DD-PBE0": 4.6, "HISS": 4.86, "HSE06, relaxed": 3.8}}, {"charge": "+1", "starting_structures": "5, of which 3 gave electrons to the conduction band", "trapped_electrons": {"of_the_highest_filled_level": "In with 4 O has 24% (and gains 0.43 e), Zn with 3 O has 8% (and gains 0.09 e), In with 4 O has 6% (and gains 0.08 e)", "closest_of_those_metals": "In–Zn at 2.99 Å, against 3.01 in the perfect film"}, "film's_change": {"furthest_move": "Zn by 0.87 Å", "move_over_0.5_Å": "3 Zn, 6 O and 1 Ga", "bonds_broken": "1 In–O, 1 Ga–O and 3 Zn–O", "bonds_made": "1 In–O, 2 Ga–O and 1 Zn–O"}, "trapped_electrons'_Kohn–Sham_level_eV": {"r²SCAN": -0.59, "HSE06": -1.09, "DD-PBE0": -1.92, "HISS": -1.58, "HSE06, relaxed": -1.19}, "formation_energy_eV": {"r²SCAN": 4.45, "HSE06": 4.49, "DD-PBE0": 4.93, "HISS": 5.14, "HSE06, relaxed": 4.51}, "of_which_the_images'_correction_in_r²SCAN_eV": 0.11}, {"charge": "0", "starting_structures": "35, of which 9 gave electrons to the conduction band", "trapped_electrons": {"of_the_highest_filled_level": "In with 4 O has 17% (and gains 0.57 e), In with 4 O has 11% (and gains 0.35 e), Zn with 3 O has 8% (and gains 0.17 e)", "closest_of_those_metals": "In–Zn at 2.73 Å, against 3.01 in the perfect film"}, "film's_change": {"furthest_move": "O by 1.51 Å", "move_over_0.5_Å": "4 O", "bonds_broken": "2 In–O and 2 Zn–O", "bonds_made": "1 Ga–O"}, "atoms_within_3.5_Å_xyz": "O 1.19 -0.56 1.36; In -0.83 -1.39 1.00; Zn 0.17 -1.21 -1.53; Ga 1.64 1.09 0.53; O 0.44 1.91 -0.58; In -1.57 1.38 -0.22; O 1.95 -1.91 -1.24; O -1.41 -2.34 -1.50; O -2.54 1.06 1.64; O 1.40 1.99 2.12; Zn 0.69 0.48 3.14; O -0.18 -0.65 -3.31; O -2.00 1.69 -2.26; O 3.33 1.00 -0.13", "trapped_electrons'_Kohn–Sham_level_eV": {"r²SCAN": -0.42, "HSE06": -0.95, "DD-PBE0": -1.77, "HISS": -1.39, "HSE06, relaxed": -1.11}, "formation_energy_eV": {"r²SCAN": 3.73, "HSE06": 3.45, "DD-PBE0": 3.51, "HISS": 3.87, "HSE06, relaxed": 3.43}}], "level_(+2/0)_from_the_conduction_edge_eV": {"r²SCAN": 0.57, "HSE06": 0.36, "DD-PBE0": -0.02, "HISS": 0.1, "HSE06, relaxed": 0.34}, "stable_charge_at_the_conduction_edge,_before_any_hop": {"r²SCAN": "+2", "HSE06": "+2", "DD-PBE0": "0", "HISS": "+2", "HSE06, relaxed": "+2"}, "those_methods_agree_on_it": false, "levels_with_every_charge_at_the_chosen_site_eV": {"(+2/0)": {"r²SCAN": 0.1, "HSE06": -0.16, "DD-PBE0": -0.55, "HISS": -0.49, "HSE06, relaxed": -0.18}, "(+2/+1)": {"r²SCAN": 0.92, "HSE06": 0.74, "DD-PBE0": 0.32, "HISS": 0.28, "HSE06, relaxed": 0.71}, "(+1/0)": {"r²SCAN": -0.72, "HSE06": -1.05, "DD-PBE0": -1.41, "HISS": -1.26, "HSE06, relaxed": -1.08}}, "correlation_energy_U_there,_the_second_electron's_level_less_the_first's_eV": {"r²SCAN": -1.64, "HSE06": -1.78, "DD-PBE0": -1.74, "HISS": -1.54, "HSE06, relaxed": -1.79}, "notes": ["At charge +1, in r²SCAN, the highest filled level lies over the conduction edge or within 0.6 eV of it, so in a larger cell the band may take its electrons.", "At charge 0, r²SCAN's search found a way under 0.2 eV high on which it gives electrons to the conduction band."], "note_on_the_runs": "A run of rough relaxations has up to four, with the time of all and the steps of the longest.", "run_times": ["rough r²SCAN relaxations of a search, in our DFT code, 11 runs (167 to 168 atoms): 53 to 1,405 s each on 4 vCPUs (AMD EPYC, Intel Xeon).", "relaxations with a learned potential, and not DFT, 2 runs (167 atoms): 8 to 9 s each on one shared H100.", "rough r²SCAN relaxations of a search, in our DFT code, 40 runs (167 to 168 atoms): 58 to 814 s each on 8 vCPUs (AMD EPYC, Intel Xeon).", "r²SCAN relaxation and single point, in our DFT code, 4 runs (167 atoms): 199 to 1,068 s each on 8 vCPUs (AMD EPYC, Intel Xeon).", "single points in HSE06, DD-PBE0, HISS, with the search for lower states, in our DFT code, 2 runs (167 atoms): 49 to 156 s each on one H100.", "HSE06 relaxation and single point, in our DFT code, 2 runs (167 atoms): 24 to 59 s each on one H100.", "single points in HSE06, DD-PBE0, HISS, with the search for lower states, in our DFT code, 3 runs (167 to 168 atoms): 39 to 54 s each on one H200.", "HSE06 relaxation and single point, in our DFT code, 3 runs (167 to 168 atoms): 19 to 22 s each on one H200.", "the molecule O₂ in each method, in our DFT code (2 atoms): 231 s on 8 vCPUs (AMD EPYC).", "r²SCAN force constants by finite differences, in our DFT code (168 atoms): 304 s on 8 vCPUs (AMD EPYC).", "r²SCAN relaxation and single point, in our DFT code (168 atoms): 17 s on one H100.", "single points in r²SCAN, HSE06, DD-PBE0, HISS, with the search for lower states, in our DFT code (168 atoms): 146 s on one H100.", "single points in HSE06, with the search for lower states, in our DFT code (168 atoms): 40 s on one H100."]}